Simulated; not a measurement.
{"film": "Ru", "face": "Ru(0001)", "precursor": "Ru(dmbd)(CO)3", "co_reactants": ["O2", "NH3"], "abbreviations": {"dmbd": "2,3-dimethylbutadiene, C6H10"}, "about": "A calculated cycle of thermal atomic layer deposition (ALD), in growth on one face of the film itself, so it says nothing of nucleation on another material. Its values are calculated, and use a measurement only where they say so. The precursor and the process may never have been tried, and volatility wasn't calculated. * marks an adsorbed species, (g) a gas and (s) a solid. Formulas show which atoms are joined, and no multiple bonds.", "caveat": "In rev-vdW-DF2's tests of this slab with Cl, CO and an adatom, a finer k-mesh than the energies' moved an energy of adsorption by up to 0.01 eV (0.5%), a wider cell (where the site was the same) by 0.01 eV (0.6%), and more held layers by 0.07 eV (3.3%), where the percentages are of those energies' mean size.", "series": ["Thermal ALD on Ru(0001) with O2 and then NH3, in which the metal's precursor changes", "Thermal ALD on Ru(0001) from Ru(dmbd)(CO)3, in which the co-reactant changes", "Thermal ALD from Ru(dmbd)(CO)3 and O2 and then NH3, in which the film or its face changes"], "conditions": "Ru(dmbd)(CO)3 at 10 Pa for 2 s, then O2 at 100 Pa for 10 s, then NH3 at 100 Pa for 10 s, each followed by 5 s in vacuum.", "method": {"slab": "The slab was cut from the crystal at rev-vdW-DF2's lattice (a = 2.711, c = 4.276 Å), and is 6.4 Å thick, with its lowest 50% of atoms held.", "dft": "Plane-wave PAW DFT in our DFT code. Each adsorbed fragment and each step was calculated alone on a slab about 11 to 14 Å wide. Learned potentials proposed poses and paths, and rev-vdW-DF2 gave the structures and the adsorbates' harmonic vibrations. r²SCAN+rVV10, optB88-vdW and RPBE are single points on those. optB88-vdW is close kin to rev-vdW-DF2, so their agreement shows little. RPBE has no dispersion, and can leave a molecule unbound on those structures, which acts as a false barrier to its landing, so its kinetics means little for bulky precursors.", "network": "The steps were listed by rule: the loss of each ligand, the scissions of small fragments, chosen transfers of H and of ligands, and the ways to volatile products. A step outside that list may be faster. A metal complex or silane that any of our cycles doses is taken only in the pose in which it lands, even where a step makes it on the face. Some have a form that is lower by 0.2 to about 2 eV, so such a step can be far too slow. A larger ligand breaks down only by the one or two routes that a rough search with the learned potential PET-MAD found easiest, and takes H in one order. That choice matters: for one Ru precursor, adding other cycles' carbon fragments cut the growth 7 to 600 times, and the precursor's own deposition thousands of times.", "rates": "Harmonic transition-state theory, on the adsorbates' own modes less a saddle's lowest, with those under 50 cm⁻¹ raised to that, and ideal gases with their full entropy. There's no tunnelling, and equivalent paths count once. Diffusion and a molecule's landing in its adsorbed state are assumed to have no barrier. An atom joins or leaves a solid, with no barrier, as a bare adatom. On a flat face a lone one usually lies well above the solid, so the last ligand may leave more easily at a real step or island. A metal atom can also do so with one of the face's O, as at a kink, and in a further run with one halogen. Either can give etching, which may or may not be real. Where DFT's layers of a compound film's own elements, or of Al or Zn, gather into islands, atoms also pass straight between those and the solids, which can speed etching as well as growth, though a step's values are a lone adatom's. Other atoms first have to leave theirs.", "simulation": "Our own mean-field rate equations, with 15 sites a nm² and nothing fitted to measurements, ran from the clean face for up to 100 cycles. Residues can go on building up for thousands, so even a growth that isn't marked as still changing may later fall, or stop. By-products never return, one with a metal, Si or B but no C or H leaves no faster than its vapour pressure in that functional allows (where it isn't also a reactant, and the calculated solids and 100 Pa of O2 can make it up; RPBE's is often many powers of ten above the others', and can give false etching), and the face keeps its structure. In a cycle, residues stay on top and block the face, and a solid that their chemical potentials favour is only noted. The precursor was also run by itself, on the steps that all its cycles on this face share, and once more with its metal's carbides, nitrides, oxides and phosphides free to grow and one atomic layer of the film within reach. Any carbon of its own can also become graphite, with no barrier, in a third such run, and in no other. In those three its own O, and its N except on a nitride, are crowded as its other fragments are. No other solid has a surface of its own, so the model can miss the growth of an oxide that ends a real window. The cycles ended sooner only where they repeated exactly, or were very slow to integrate. Any others are marked as still changing if their deposit varied by over 5% plus 0.005 atoms a nm² in the last 30, unless they swing. A swing's mean can depend on the time steps. Bare foreign adatoms that are under 1e-20 a site name no solid, unless the face also holds islands of them, or bare carbon chains.", "crowding": "A fragment's binding weakens as in DFT's layers of it, or of one with the same two or more atoms other than H, and steeply beyond the densest, which a small cell can make too sharp for a large ligand. Any other, and NH3, is raised by the layer's spreading pressure times its van der Waals footprint, and if it's volatile by at most its binding. Any attraction in DFT's layers is left out, unless single atoms gather into islands. A gas with a calculated vapour pressure counts as volatile above 1e-4 Pa, a sharp switch that can itself start or stop the growth. Only this cycle's own layers lend their curves, so another cycle on this face may crowd the same fragment differently. A molecule that may lie on top of the layer takes almost no room, so one that evaporates slowly can pile up past a layer. A metal complex's saddle is raised as its reactants are, and any other by the mean of its two sides. There are no hydrogen bonds between unlike species, so NH3 and H2O are hindered too much. In 5678 of our rev-vdW-DF2 calculations of a fragment or a saddle in a layer of another, made after this rule was chosen, the mean rise was 0.52 eV, and 0.80 eV by this rule, whose mean error was 0.50 eV (77% of the rises' mean size). 40% of those layers were of O, CO, Cl or F, and 75% on pure metals. A full layer can jam, since a step's products need their whole size in it, which can give a false lack of growth. Growth can be very sensitive to those sizes: making one residue 7% smaller cut one cycle's a hundredfold, and giving fragments that differ only in H their own sizes, in place of one, moved some onsets by over 200 K, in several functionals alike. The model also assumes that H crowds only H, that bare metal atoms crowd only each other, that a co-reactant's own O, N, halogen, Si, B, Al or Zn species crowd only each other (but for O beside a halide or oxide precursor), and that all the rest crowd each other. In DFT's layers those groups do crowd each other. The assumption stands in for a real layer's defects and for reactions on top of it, so the groups' amounts can add up to more than a real face holds. One further run has a single group. Where a layer was calculated in two cells, and its lone fragment binds more strongly in the wider one than in the narrower, that gain is left out, as is any smaller repulsion."}, "checks_against_measurements": ["This model missed our pass mark against published processes (70% of each outcome right, and temperatures within 50 K, better than guessing their median and 75% in order). So did an earlier version, whose cases guided its changes. It ran at its own doses, on flat faces, and is fitted to no case, but wasn't built blind to any. Growth counted, self-limited or not, at any temperature that the paper tried, unless one foreign solid stayed favoured. The figures are rev-vdW-DF2's. Its new cases are too few for a pass. Of 6 processes that grew the metal, it grew it in 3, but all of those are just old cases with one more dose. In 6 that grew an oxide or a nitride, it grew no metal, but nothing else either. For 7 precursors, its temperatures of decomposition were a mean 219 K from the published ones (42% of the absolute temperature; +162 K with its sign), or 120 K (23%; +40 K) if their carbon can become graphite, against 85 K for guessing their median. Many of the published ones are only upper bounds, and one is disputed. On the old cases, which are no test of the changes, it grew the metal in 19 of the 24 that did (RPBE in 4, and rev-vdW-DF2 in 2 if every adsorbate crowds every other), and wrongly in 3 of the 11 that didn't. It was off by 78 K (16%; +58 K) in 18 lowest reported temperatures of growth, against 47 K for guessing, and by 267 K (50%; +255 K) in 8 of decomposition, or 126 K (24%; +37 K) with graphite, against 86 K. Temperatures outside 50 to 650 °C count as those ends, and without graphite 9 of the 15 precursors didn't decompose below 650 °C. Most of the processes that grew the metal burn the ligands of Ru, Rh or Ir, and none confirms the model's growth from a chloride, or of a silicide or an aluminide.", "Against the tabulated enthalpies of 26 whole reactions of 12 precursors (halides, carbonyls and RuO₄), for each molecule of precursor, the mean absolute error was 1.57 eV (47% of the mean size) in rev-vdW-DF2, 1.59 (47%) in r²SCAN+rVV10, 1.94 (57%) in optB88-vdW and 1.76 (52%) in RPBE. Every one was too far uphill in every method, so the methods' spread doesn't show this error. VASP repeated three of them in all but RPBE, and was a further 0.05 to 0.36 eV uphill (2% to 13% of the error). In rev-vdW-DF2, 93 differences between them of over 0.3 eV (5.1 on average) were 15% off, and 95% had the right sign. So rev-vdW-DF2 missed our pass mark (0.5 eV and 15%). For 3 that burn two precursors' ligands, the mean absolute error was 5.53 eV (8.9% of the mean size) in rev-vdW-DF2, 4.46 (7.1%) in r²SCAN+rVV10, 5.67 (9.1%) in optB88-vdW and 4.88 (7.8%) in RPBE. So rev-vdW-DF2 missed our pass mark (the same).", "Against 15 barriers of small molecules on Ru, Rh, Ir and NiAl, derived from measurements (three are those of functionals that match molecular beams, one of them RPBE), the mean absolute error was 0.41 eV (46% of the mean size) in rev-vdW-DF2, 0.50 (55%) in r²SCAN+rVV10, 0.35 (39%) in optB88-vdW and 0.16 (18%) in RPBE. On average rev-vdW-DF2 put the 7 from the gas 0.56 eV (77%) too low, the 5 splittings on the surface 0.29 eV (31%) too low and the 3 recombinations 0.28 eV (22%) too high. In rev-vdW-DF2, 29 differences between them of over 0.2 eV (0.87 on average) were 58% off, and 86% had the right sign. So rev-vdW-DF2 missed our pass mark (0.2 eV and 25%, with differences under 50% off and 85% right in sign). RPBE met it. Trends between faces are barely tested. No measured case had a halogen, a precursor or a large ligand, or was on Mo or a silicide.", "Against 9 binding energies of H, O and small molecules on Ru, Rh and Ir, derived from measurements, the mean absolute error was 0.33 eV (29% of the mean size) in rev-vdW-DF2, 0.49 (43%) in r²SCAN+rVV10, 0.33 (29%) in optB88-vdW and 0.29 (25%) in RPBE. In rev-vdW-DF2, all of them were too strong. RPBE's error is mostly that of NH₃ and two alkanes, which it binds too weakly or not at all. In rev-vdW-DF2, 7 differences between them of over 0.2 eV (0.61 on average) were 25% off, and 100% had the right sign. So rev-vdW-DF2 missed our pass mark (0.2 eV and 25%, with differences under 50% off and 85% right in sign). Trends between faces are barely tested. No measured case had a halogen, a precursor or a large ligand, or was on Mo or a compound."], "this_network": {"fragments": 101, "steps": {"with a saddle": 176, "with no saddle on their lowest proposed path": 5, "with an estimated top": 5}, "layers": 17}, "how_steps_are_given": "Each functional's list is the reaction energy and the barrier (electronic, in eV), and log10 of the rate constant per second at 200, 300 and 400 °C. All are for the bare face, and count from reactants that lie apart, so crowding changes them. A rate is the constant times each reactant's coverage, and a landing's is for one site at its dose's pressure. The bonds and the prefactor are rev-vdW-DF2's, and the prefactor goes with the electronic barrier at 300 °C. The lists of fastest steps rank only scissions, chosen transfers and desorption, and not additions or most other reverse steps, which may be faster.", "cycle": {"simulation": "rev-vdW-DF2's at 300 °C", "outcome": "self-limited growth", "its last cycle's balance for each Ru atom, to two figures, without traces but with side reactions, which an endless supply of gas can make huge": "Ru(dmbd)(CO)3(g) + 6.2 O2(g) → Ru(s) + 6.4 CO2(g) + 2.6 CO(g) + 4.9 H2(g) + 0.073 H2O(g)", "route": "One closed route along that cycle's net flows, for one unit of Ru. Others run beside it, so its net reaction needn't be the balance. On balance this route takes up no NH3.", "net": {"reaction": "Ru(dmbd)(CO)3(g) + 15/2 O2(g) → Ru(s) + 9 CO2(g) + 5 H2(g)", "electronic energy, and free energy at 200, 300 and 400 °C with each gas at 1 bar, in eV": {"rev-vdW-DF2": [-29.73, -33.22, -33.8, -34.39], "r²SCAN+rVV10": [-28.99, -32.47, -33.05, -33.64], "optB88-vdW": [-29.79, -33.28, -33.86, -34.45], "RPBE": [-29.44, -32.92, -33.5, -34.09]}, "agreement": "The functionals agree on the sign at 300 °C, where they differ by up to 0.81 eV, or 2% of its mean size.", "by_other_methods": {"about": "Enthalpy at 298 K, partly from measurement. The gases and the solid's free atoms are in each method, in Gaussians, with rev-vdW-DF2's vibrations. The atoms condense by their elements' measured enthalpies of sublimation (CRC Handbook, 2000), and a compound forms from its elements in rev-vdW-DF2. It has no spin–orbit coupling, whose lowering of a heavy atom would put deposition further downhill. No rate or simulation uses it. Against the tabulated enthalpies of 12 reductions of gaseous halides and oxides by H₂, the mean absolute error was 0.46 eV (20% of the mean size) in ωB97M-V, 0.55 (23%) in ωB97M(2) and 0.35 (15%) in CCSD(T). So ωB97M-V missed our pass mark (0.5 eV and 15%). On the 26 reactions by which the slabs' methods were checked, the mean absolute error was 0.72 eV (21% of the mean size) in ωB97M-V, 0.85 (25%) in ωB97M(2) and 0.32 (9.4%) in CCSD(T). On the 3 that burn ligands, the mean absolute error was 1.68 eV (2.7% of the mean size) in ωB97M-V, 1.68 (2.7%) in ωB97M(2) and 0.32 (2.1%) in CCSD(T) (on the 1 that gave a value). No scored case had Rh or Ir.", "enthalpy_at_25_°C_eV": {"CCSD(T)": -31.5, "ωB97M-V": -31.51, "ωB97M(2)": -30.89}}}, "doses": [{"dose": "Ru(dmbd)(CO)3", "sum": "Ru(dmbd)(CO)3(g) + 5 O* → Ru(s) + CH2C(C)CC* + 4 CO2(g) + 4 H2(g)", "steps": [{"step": "Ru(dmbd)(CO)3(g) → Ru(dmbd)(CO)3*", "rev-vdW-DF2": [-3.77, 0.0, 3.7, 3.7, 3.6], "r²SCAN+rVV10": [-4.39, 0.0, 3.7, 3.7, 3.6], "optB88-vdW": [-3.63, 0.0, 3.7, 3.7, 3.6], "RPBE": [-0.92, 0.0, 3.7, 3.7, 3.6]}, {"step": "Ru(dmbd)(CO)3* → Ru(CH3C(CH)C(CH2)CH3)(CO)3* + H*", "note": "Its top is the highest of several saddles.", "rev-vdW-DF2": [-0.33, 0.28, 12.8, 12.9, 13.0], "r²SCAN+rVV10": [-0.41, 0.17, 13.0, 13.1, 13.1], "optB88-vdW": [-0.18, 0.41, 11.4, 11.7, 12.0], "RPBE": [-0.36, 0.57, 9.6, 10.3, 10.8], "bonds_at_the_saddle": "C–H 1.59 Å", "log10_prefactor": 15.3}, {"step": "Ru(CH3C(CH)C(CH2)CH3)(CO)3* → Ru(CO)3* + CH3C(CH)C(CH2)CH3*", "rev-vdW-DF2": [-0.63, 0.07, 11.8, 12.0, 12.1], "r²SCAN+rVV10": [-0.69, 0.11, 11.4, 11.6, 11.8], "optB88-vdW": [-0.53, 0.0, 12.7, 12.7, 12.7], "RPBE": [-0.53, 0.0, 13.0, 13.1, 13.1], "bonds_at_the_saddle": "Ru–C 2.80 Å", "log10_prefactor": 12.6}, {"step": "CH3C(CH)C(CH2)CH3* → CH3C(C)C(CH2)CH3* + H*", "rev-vdW-DF2": [-0.33, 0.25, 11.4, 11.7, 12.0], "r²SCAN+rVV10": [-0.37, 0.25, 11.4, 11.8, 12.0], "optB88-vdW": [-0.31, 0.27, 11.2, 11.6, 11.8], "RPBE": [-0.33, 0.25, 11.4, 11.7, 12.0], "bonds_at_the_saddle": "C–H 1.59 Å", "log10_prefactor": 13.9}, {"step": "CH3C(C)C(CH2)CH3* → CH3C(C)C(CH)CH3* + H*", "rev-vdW-DF2": [-0.56, 0.18, 12.2, 12.4, 12.5], "r²SCAN+rVV10": [-0.62, 0.16, 12.5, 12.6, 12.7], "optB88-vdW": [-0.47, 0.27, 11.3, 11.6, 11.9], "RPBE": [-0.53, 0.21, 11.9, 12.1, 12.3], "bonds_at_the_saddle": "C–H 1.49 Å", "log10_prefactor": 14.0}, {"step": "CH3C(C)C(CH)CH3* → CH3C(C)C(C)CH3* + H*", "rev-vdW-DF2": [-0.27, 0.3, 11.0, 11.4, 11.7], "r²SCAN+rVV10": [-0.29, 0.31, 10.9, 11.3, 11.6], "optB88-vdW": [-0.24, 0.33, 10.6, 11.1, 11.4], "RPBE": [-0.27, 0.3, 10.9, 11.4, 11.7], "bonds_at_the_saddle": "C–H 1.59 Å", "log10_prefactor": 14.0}, {"step": "CH3C(C)C(C)CH3* → CH3C(C)C(C)CH2* + H*", "rev-vdW-DF2": [-0.09, 0.78, 6.2, 7.3, 8.2], "r²SCAN+rVV10": [-0.2, 0.73, 6.6, 7.7, 8.5], "optB88-vdW": [0.01, 0.88, 5.0, 6.4, 7.4], "RPBE": [0.14, 0.99, 3.9, 5.5, 6.6], "bonds_at_the_saddle": "C–H 1.47 Å", "log10_prefactor": 14.2}, {"step": "CH3C(C)C(C)CH2* → CH2C(C)C(C)CH2* + H*", "rev-vdW-DF2": [-0.02, 0.9, 4.7, 6.1, 7.1], "r²SCAN+rVV10": [-0.12, 0.86, 5.1, 6.4, 7.4], "optB88-vdW": [0.08, 1.0, 3.7, 5.3, 6.4], "RPBE": [0.23, 1.12, 2.4, 4.2, 5.5], "bonds_at_the_saddle": "C–H 1.45 Å", "log10_prefactor": 14.0}, {"step": "CH2C(C)C(C)CH2* + O* → CH2C(C)C(C)CH2O*", "rev-vdW-DF2": [1.21, 1.69, -4.7, -1.6, 0.6], "r²SCAN+rVV10": [1.38, 1.95, -7.5, -3.9, -1.3], "optB88-vdW": [1.19, 1.63, -4.1, -1.1, 1.0], "RPBE": [1.18, 1.66, -4.4, -1.3, 0.8], "bonds_at_the_saddle": "C–O 1.99 Å", "log10_prefactor": 13.3}, {"step": "CH2C(C)C(C)CH2O* → CH2C(C)C(C)CHO* + H*", "rev-vdW-DF2": [-0.28, 0.91, 5.0, 6.4, 7.5], "r²SCAN+rVV10": [-0.37, 0.9, 5.0, 6.5, 7.5], "optB88-vdW": [-0.18, 1.0, 4.0, 5.6, 6.7], "RPBE": [-0.22, 1.03, 3.7, 5.3, 6.5], "bonds_at_the_saddle": "C–H 1.59 Å", "log10_prefactor": 14.4}, {"step": "CH2C(C)C(C)CHO* → CH2C(C)C(C)CO* + H*", "rev-vdW-DF2": [0.16, 0.79, 6.8, 8.1, 9.0], "r²SCAN+rVV10": [0.16, 0.87, 6.0, 7.4, 8.4], "optB88-vdW": [0.19, 0.79, 6.9, 8.1, 9.0], "RPBE": [-0.05, 0.58, 9.0, 9.9, 10.5], "bonds_at_the_saddle": "C–H 1.56 Å", "log10_prefactor": 15.0}, {"step": "CH2C(C)C(C)CO* → CH2C(C)CC* + CO*", "rev-vdW-DF2": [-0.51, 0.65, 6.9, 8.1, 8.9], "r²SCAN+rVV10": [-0.61, 0.71, 6.3, 7.5, 8.4], "optB88-vdW": [-0.54, 0.61, 7.3, 8.4, 9.1], "RPBE": [-0.62, 0.71, 6.3, 7.5, 8.4], "bonds_at_the_saddle": "C–C 2.05 Å", "log10_prefactor": 13.8}, {"step": "Ru(CO)3* → Ru(CO)2* + CO*", "note": "Its top isn't a converged saddle, but is held where a learned potential's was.", "rev-vdW-DF2": [-0.11, 0.21, 11.0, 11.3, 11.6], "r²SCAN+rVV10": [-0.18, 0.24, 10.7, 11.1, 11.4], "optB88-vdW": [-0.08, 0.23, 10.8, 11.2, 11.5], "RPBE": [-0.05, 0.26, 10.4, 10.9, 11.2], "log10_prefactor": 13.2}, {"step": "Ru(CO)2* → Ru(CO)* + CO*", "rev-vdW-DF2": [0.18, 0.41, 9.1, 9.9, 10.5], "r²SCAN+rVV10": [0.25, 0.51, 8.0, 9.0, 9.7], "optB88-vdW": [0.07, 0.33, 10.0, 10.6, 11.1], "RPBE": [-0.23, 0.13, 12.1, 12.4, 12.6], "bonds_at_the_saddle": "Ru–O 3.27 Å", "log10_prefactor": 13.5}, {"step": "Ru(CO)* → Ru* + CO*", "rev-vdW-DF2": [-0.19, 0.27, 10.0, 10.5, 10.9], "r²SCAN+rVV10": [-0.21, 0.27, 9.9, 10.5, 10.8], "optB88-vdW": [-0.22, 0.26, 10.1, 10.5, 10.9], "RPBE": [-0.22, 0.31, 9.6, 10.2, 10.6], "bonds_at_the_saddle": "Ru–C 2.84 Å", "log10_prefactor": 12.9}, {"step": "CO* + O* → CO2*", "times": "4", "rev-vdW-DF2": [1.39, 1.67, -4.9, -1.8, 0.4], "r²SCAN+rVV10": [1.45, 1.85, -6.7, -3.3, -0.9], "optB88-vdW": [1.46, 1.68, -5.0, -1.9, 0.3], "RPBE": [1.5, 1.68, -4.9, -1.8, 0.3], "bonds_at_the_saddle": "O–C 1.69 Å", "log10_prefactor": 12.9}, {"step": "CO2* → CO2(g)", "times": "4", "rev-vdW-DF2": [0.5, 0.5, 10.9, 11.8, 12.4], "r²SCAN+rVV10": [0.74, 0.74, 8.3, 9.7, 10.6], "optB88-vdW": [0.45, 0.45, 11.4, 12.2, 12.8], "RPBE": [-0.37, 0.0, 13.0, 13.1, 13.1], "log10_prefactor": 16.2}, {"step": "2 H* → H2*, with no saddle by assumption", "times": "4", "note": "Many starts of H2* fell apart as they relaxed on the learned potential PET-MAD, so the simulation lets it split and rejoin with no saddle, beside any path that has one. DFT didn't test that.", "reaction_energy_eV": {"rev-vdW-DF2": 0.71, "r²SCAN+rVV10": 0.77, "optB88-vdW": 0.67, "RPBE": 0.66}}, {"step": "H2* → H2(g)", "times": "4", "rev-vdW-DF2": [0.52, 0.52, 9.1, 9.9, 10.5], "r²SCAN+rVV10": [0.69, 0.69, 7.3, 8.5, 9.3], "optB88-vdW": [0.44, 0.44, 9.9, 10.6, 11.1], "RPBE": [0.28, 0.28, 11.6, 12.0, 12.3], "log10_prefactor": 14.5}, {"step": "Ru* → Ru(s)", "reaction_energy_eV": {"rev-vdW-DF2": -1.34, "r²SCAN+rVV10": -1.37, "optB88-vdW": -1.26, "RPBE": -1.24}}]}, {"dose": "O2", "sum": "CH2C(C)CC* + 15/2 O2(g) → 5 CO2(g) + H2(g) + 5 O*", "steps": [{"step": "CH2C(C)CC* → CH2CCC* + C*", "rev-vdW-DF2": [-0.16, 1.26, 0.9, 3.1, 4.7], "r²SCAN+rVV10": [-0.24, 1.39, -0.6, 1.9, 3.7], "optB88-vdW": [-0.17, 1.22, 1.3, 3.5, 5.0], "RPBE": [-0.15, 1.09, 2.7, 4.6, 6.0], "bonds_at_the_saddle": "C–C 1.91 Å", "log10_prefactor": 14.2}, {"step": "CH2CCC* → CHCCC* + H*", "rev-vdW-DF2": [-0.12, 0.62, 8.1, 9.0, 9.7], "r²SCAN+rVV10": [-0.19, 0.59, 8.4, 9.3, 9.9], "optB88-vdW": [-0.02, 0.71, 7.1, 8.2, 9.0], "RPBE": [0.0, 0.72, 7.0, 8.1, 8.9], "bonds_at_the_saddle": "C–H 1.50 Å", "log10_prefactor": 14.5}, {"step": "CHCCC* → CHC* + C2*", "rev-vdW-DF2": [-0.2, 1.25, -0.1, 2.2, 3.7], "r²SCAN+rVV10": [-0.32, -0.2, 2.0, 3.6], "optB88-vdW": [-0.15, 1.34, -1.0, 1.4, 3.1], "RPBE": [-0.18, 1.29, -0.4, 1.9, 3.5], "bonds_at_the_saddle": "C–C 1.91 Å", "log10_prefactor": 13.2}, {"step": "O2(g) → O2*", "times": "15/2", "rev-vdW-DF2": [-1.0, 0.0, 5.2, 5.1, 5.1], "r²SCAN+rVV10": [-0.82, 0.0, 5.2, 5.1, 5.1], "optB88-vdW": [-1.02, 0.0, 5.2, 5.1, 5.1], "RPBE": [-0.36, 0.0, 5.2, 5.0, 4.7]}, {"step": "O2* → 2 O*, with no saddle by assumption", "times": "15/2", "note": "Many starts of O2* fell apart as they relaxed on the learned potential PET-MAD, so the simulation lets it split and rejoin with no saddle, beside any path that has one. DFT didn't test that.", "reaction_energy_eV": {"rev-vdW-DF2": -5.12, "r²SCAN+rVV10": -5.59, "optB88-vdW": -5.11, "RPBE": -4.73}}, {"step": "CHC* + O* → CHCO*", "rev-vdW-DF2": [0.84, 2.14, -9.6, -5.6, -2.8], "r²SCAN+rVV10": [0.98, 2.37, -12.0, -7.6, -4.5], "optB88-vdW": [0.85, 2.1, -9.2, -5.3, -2.5], "RPBE": [0.65, 2.05, -8.7, -4.9, -2.2], "bonds_at_the_saddle": "C–O 1.81 Å", "log10_prefactor": 13.2}, {"step": "CHCO* → CO* + CH*", "rev-vdW-DF2": [-0.89, 0.36, 10.0, 10.6, 11.1], "r²SCAN+rVV10": [-0.95, 0.43, 9.3, 10.1, 10.6], "optB88-vdW": [-0.99, 0.34, 10.2, 10.8, 11.3], "RPBE": [-1.11, 0.26, 11.1, 11.5, 11.9], "bonds_at_the_saddle": "C–C 1.74 Å", "log10_prefactor": 13.8}, {"step": "C2* + O* → CCO*", "rev-vdW-DF2": [0.15, 2.1, -9.1, -5.2, -2.5], "r²SCAN+rVV10": [0.38, 2.34, -11.6, -7.3, -4.2], "optB88-vdW": [0.06, 2.11, -9.2, -5.3, -2.5], "RPBE": [-0.3, 2.02, -8.3, -4.5, -1.9], "bonds_at_the_saddle": "C–O 1.78 Å", "log10_prefactor": 13.3}, {"step": "CCO* → CO* + C*", "rev-vdW-DF2": [-0.63, 0.38, 9.0, 9.6, 10.0], "r²SCAN+rVV10": [-0.81, 0.31, 9.7, 10.2, 10.6], "optB88-vdW": [-0.62, 0.43, 8.4, 9.2, 9.7], "RPBE": [-0.59, 0.44, 8.4, 9.1, 9.6], "bonds_at_the_saddle": "C–C 1.76 Å", "log10_prefactor": 13.0}, {"step": "CH* → C* + H*", "rev-vdW-DF2": [0.05, 0.84, 5.2, 6.6, 7.6], "r²SCAN+rVV10": [-0.04, 0.82, 5.4, 6.8, 7.8], "optB88-vdW": [0.11, 0.9, 4.6, 6.1, 7.2], "RPBE": [0.12, 0.9, 4.7, 6.2, 7.2], "bonds_at_the_saddle": "C–H 1.62 Å", "log10_prefactor": 14.1}, {"step": "C* + O* → CO*", "times": "3", "rev-vdW-DF2": [0.25, 2.28, -10.4, -6.1, -3.2], "r²SCAN+rVV10": [0.44, 2.51, -12.7, -8.1, -4.8], "optB88-vdW": [0.18, 2.3, -10.6, -6.3, -3.3], "RPBE": [-0.21, 2.21, -9.6, -5.5, -2.6], "bonds_at_the_saddle": "C–O 1.77 Å", "log10_prefactor": 13.9}, {"step": "CO* + O* → CO2*", "times": "5", "values": "as above"}, {"step": "CO2* → CO2(g)", "times": "5", "values": "as above"}, {"step": "2 H* → H2*, with no saddle by assumption", "values": "as above"}, {"step": "H2* → H2(g)", "values": "as above"}]}]}, "competing_reactions": {"fastest_steps_of_each_reactant_and_ligand": {"Ru(dmbd)(CO)3*": [{"step": "Ru(dmbd)(CO)3* → Ru(CH3C(CH)C(CH2)CH3)(CO)3* + H*", "values": "as above"}, {"step": "Ru(dmbd)(CO)3* → Ru(dmbd)(CO)2* + CO*", "rev-vdW-DF2": [-0.43, 0.2, 10.1, 10.6, 10.9], "r²SCAN+rVV10": [-0.44, 0.17, 10.5, 10.9, 11.1], "optB88-vdW": [-0.41, 0.27, 9.4, 10.0, 10.4], "RPBE": [-0.95, 0.0, 12.6, 12.6, 12.6], "bonds_at_the_saddle": "Ru–C 2.49 Å", "log10_prefactor": 12.4}, {"step": "Ru(dmbd)(CO)3* → Ru(CO)3* + dmbd*", "note": "Its top isn't a converged saddle, but is held where a learned potential's was.", "rev-vdW-DF2": [-0.54, 0.3, 2.7, 4.3], "r²SCAN+rVV10": [-0.63, 1.33, -0.3, 2.1, 3.9], "optB88-vdW": [-0.34, 1.31, -0.1, 2.3, 4.0], "RPBE": [-0.5, 1.12, 1.9, 4.0, 5.4], "log10_prefactor": 13.8}, {"step": "Ru(dmbd)(CO)3* → Ru(dmbd)(CO)3(g)", "rev-vdW-DF2": [3.77, 3.77, -20.1, -13.1, -8.2], "r²SCAN+rVV10": [4.39, 4.39, -26.7, -18.5, -12.8], "optB88-vdW": [3.63, 3.63, -18.7, -11.9, -7.1], "RPBE": [0.92, 0.92, 10.2, 12.0, 13.1], "log10_prefactor": 20.1}], "O2*": [{"step": "O2* → 2 O*", "note": "Its lowest proposed path had no saddle. Any further barrier is the height of a pose on that path over the lowest one.", "rev-vdW-DF2": [-5.12, 0.0, 13.0, 13.1, 13.1], "r²SCAN+rVV10": [-5.59, 0.0, 13.0, 13.1, 13.1], "optB88-vdW": [-5.11, 0.0, 13.0, 13.1, 13.1], "RPBE": [-4.73, 0.0, 13.0, 13.1, 13.1], "log10_prefactor": 13.1}, {"step": "O2* → O2(g)", "rev-vdW-DF2": [1.0, 1.0, 5.8, 7.5, 8.7], "r²SCAN+rVV10": [0.82, 0.82, 7.7, 9.1, 10.1], "optB88-vdW": [1.02, 1.02, 5.5, 7.3, 8.5], "RPBE": [0.36, 0.36, 12.6, 13.1, 13.1], "log10_prefactor": 16.3}], "NH3*": [{"step": "NH3* → NH3(g)", "rev-vdW-DF2": [1.19, 1.19, 3.7, 5.6, 7.0], "r²SCAN+rVV10": [1.3, 1.3, 2.4, 4.6, 6.1], "optB88-vdW": [1.17, 1.17, 3.9, 5.8, 7.2], "RPBE": [0.64, 0.64, 9.5, 10.4, 11.1], "log10_prefactor": 16.1}, {"step": "NH3* + O* → NH2* + OH*", "rev-vdW-DF2": [0.55, 1.15, 1.0, 3.0, 4.4], "r²SCAN+rVV10": [0.57, 1.22, 0.3, 2.4, 3.9], "optB88-vdW": [0.58, 1.14, 1.1, 3.1, 4.5], "RPBE": [0.66, 1.13, 1.2, 3.2, 4.6], "bonds_at_the_saddle": "N–H 2.07 Å, H–O 0.99 Å", "log10_prefactor": 13.1}, {"step": "NH3* → NH2* + H*", "rev-vdW-DF2": [-0.18, 1.21, 1.0, 3.0, 4.4], "r²SCAN+rVV10": [-0.24, 1.24, 0.7, 2.8, 4.2], "optB88-vdW": [-0.12, 0.4, 2.5, 3.9], "RPBE": [-0.01, 1.36, -0.6, 1.7, 3.2], "bonds_at_the_saddle": "N–H 1.42 Å", "log10_prefactor": 13.7}], "dmbd*": [{"step": "dmbd* → CH3C(CH)C(CH2)CH3* + H*", "rev-vdW-DF2": [-0.42, 0.22, 11.9, 12.1, 12.3], "r²SCAN+rVV10": [-0.47, 0.22, 11.8, 12.1, 12.3], "optB88-vdW": [-0.37, 0.27, 11.4, 11.7, 11.9], "RPBE": [-0.39, 0.25, 11.5, 11.8, 12.0], "bonds_at_the_saddle": "C–H 1.56 Å", "log10_prefactor": 14.0}, {"step": "dmbd* + O* → CH3C(CH)C(CH2)CH3* + OH*", "rev-vdW-DF2": [0.31, 1.32, 0.5, 2.8, 4.4], "r²SCAN+rVV10": [0.34, 1.42, -0.6, 1.9, 3.6], "optB88-vdW": [0.32, 1.37, 0.0, 2.3, 4.0], "RPBE": [0.28, 1.35, 0.2, 2.6, 4.2], "bonds_at_the_saddle": "C–H 1.50 Å, H–O 1.28 Å", "log10_prefactor": 14.4}, {"step": "dmbd* → dmbd(g)", "rev-vdW-DF2": [2.54, 2.54, -9.0, -4.2, -0.8], "r²SCAN+rVV10": [2.95, 2.95, -13.4, -7.8, -3.9], "optB88-vdW": [2.28, 2.28, -6.2, -1.9, 1.1], "RPBE": [0.68, 0.68, 10.8, 12.2, 13.1], "log10_prefactor": 18.2}], "CO*": [{"step": "CO* → CO(g)", "rev-vdW-DF2": [2.03, 2.03, -5.3, -1.7, 0.8], "r²SCAN+rVV10": [2.22, 2.22, -7.3, -3.4, -0.6], "optB88-vdW": [1.99, 1.99, -4.8, -1.3, 1.1], "RPBE": [1.65, 1.65, -1.2, 1.7, 3.7], "log10_prefactor": 16.2}, {"step": "CO* → C* + O*", "rev-vdW-DF2": [-0.25, 2.03, -8.7, -5.1, -2.5], "r²SCAN+rVV10": [-0.44, 2.07, -9.1, -5.4, -2.8], "optB88-vdW": [-0.18, 2.13, -9.8, -5.9, -3.2], "RPBE": [0.21, 2.42, -12.9, -8.5, -5.4], "bonds_at_the_saddle": "C–O 1.77 Å", "log10_prefactor": 12.8}]}, "the_precursor_alone": {"about": "One dose and purge of the precursor on the clean face at 400 °C, in rev-vdW-DF2's simulation.", "gases_given_off_less_taken_up_per_nm2": {"H2(g)": 8.7, "CO(g)": 8.7, "Ru(dmbd)(CO)3(g)": -2.9, "C2H2(g)": 0.25}, "left_on_each_nm2": {"CH3C(C)CCH*": 2.7, "C2*": 1.5, "CH*": 0.096, "CHC*": 0.061}, "one_of_its_routes": "Ru(dmbd)(CO)3(g) → Ru(s) + CH3C(C)CCH* + 1/2 C2H2(g) + 3 CO(g) + 5/2 H2(g)", "steps": [{"step": "Ru(dmbd)(CO)3(g) → Ru(dmbd)(CO)3*", "values": "as above"}, {"step": "Ru(dmbd)(CO)3* → Ru(CH3C(CH)C(CH2)CH3)(CO)3* + H*", "values": "as above"}, {"step": "Ru(CH3C(CH)C(CH2)CH3)(CO)3* → Ru(CO)3* + CH3C(CH)C(CH2)CH3*", "values": "as above"}, {"step": "CH3C(CH)C(CH2)CH3* → CH3C(C)C(CH2)CH3* + H*", "values": "as above"}, {"step": "CH3C(C)C(CH2)CH3* → CH3C(C)C(CH)CH3* + H*", "values": "as above"}, {"step": "CH3C(C)C(CH)CH3* → CH3C(C)CCH3* + CH*", "rev-vdW-DF2": [0.05, 0.79, 4.9, 6.4, 7.4], "r²SCAN+rVV10": [-0.07, 0.83, 4.5, 6.0, 7.1], "optB88-vdW": [0.05, 0.81, 4.8, 6.2, 7.3], "RPBE": [0.14, 0.83, 4.5, 6.0, 7.1], "bonds_at_the_saddle": "C–C 1.94 Å", "log10_prefactor": 13.3}, {"step": "Ru(CO)3* → Ru(CO)2* + CO*", "values": "as above"}, {"step": "CH3C(C)CCH3* → CH3C(C)CCH2* + H*", "rev-vdW-DF2": [-0.33, 0.33, 10.5, 10.9, 11.2], "r²SCAN+rVV10": [-0.35, 0.35, 10.2, 10.7, 11.1], "optB88-vdW": [-0.26, 0.41, 9.7, 10.2, 10.7], "RPBE": [-0.22, 0.42, 9.6, 10.2, 10.6], "bonds_at_the_saddle": "C–H 1.55 Å", "log10_prefactor": 13.8}, {"step": "CH3C(C)CCH2* → CH3C(C)CCH* + H*", "rev-vdW-DF2": [-0.32, 0.38, 10.3, 10.9, 11.2], "r²SCAN+rVV10": [-0.39, 0.34, 10.7, 11.2, 11.5], "optB88-vdW": [-0.21, 0.48, 9.3, 10.0, 10.5], "RPBE": [-0.26, 0.42, 9.9, 10.5, 10.9], "bonds_at_the_saddle": "C–H 1.52 Å", "log10_prefactor": 14.2}, {"step": "Ru(CO)2* → Ru(CO)* + CO*", "values": "as above"}, {"step": "Ru(CO)* → Ru* + CO*", "values": "as above"}, {"step": "CO* → CO(g)", "times": "3", "values": "as above"}, {"step": "2 CH* → C2H2*", "times": "1/2", "rev-vdW-DF2": [0.42, 1.22, -0.2, 2.1, 3.7], "r²SCAN+rVV10": [0.53, 1.34, -1.6, 1.0, 2.7], "optB88-vdW": [0.45, 1.23, -0.4, 2.0, 3.6], "RPBE": [0.38, 1.17, 0.3, 2.5, 4.1], "bonds_at_the_saddle": "C–C 2.09 Å", "log10_prefactor": 12.8}, {"step": "C2H2* → C2H2(g)", "times": "1/2", "rev-vdW-DF2": [3.22, 3.22, -17.1, -11.2, -7.1], "r²SCAN+rVV10": [3.5, 3.5, -20.1, -13.7, -9.2], "optB88-vdW": [3.0, 3.0, -14.8, -9.3, -5.5], "RPBE": [2.42, 2.42, -8.7, -4.2, -1.1], "log10_prefactor": 17.1}, {"step": "2 H* → H2*, with no saddle by assumption", "times": "5/2", "values": "as above"}, {"step": "H2* → H2(g)", "times": "5/2", "values": "as above"}, {"step": "Ru* → Ru(s)", "values": "as above"}]}, "by_thermodynamics": {"about": "Each reactant's most favourable overall reaction by itself or with the film, whatever its rate, among the calculated solids and this network's gases, by rev-vdW-DF2's free energy at 300 °C.", "Ru(dmbd)(CO)3": {"reaction": "Ru(dmbd)(CO)3(g) → Ru(s) + 5 C(s) + 3/2 CO2(g) + 5/2 CH4(g)", "electronic energy, and free energy at 200, 300 and 400 °C with each gas at 1 bar, in eV": {"rev-vdW-DF2": [-3.3, -4.96, -5.27, -5.58], "r²SCAN+rVV10": [-3.36, -5.02, -5.33, -5.63], "optB88-vdW": [-3.24, -4.9, -5.21, -5.51], "RPBE": [-2.76, -4.42, -4.73, -5.03]}, "agreement": "The functionals agree on the sign at 300 °C, where they differ by up to 0.60 eV, or 12% of its mean size."}, "O2": {"reaction": "Ru(s) + O2(g) → RuO2(s)", "electronic energy, and free energy at 200, 300 and 400 °C with each gas at 1 bar, in eV": {"rev-vdW-DF2": [-3.52, -2.56, -2.37, -2.18], "r²SCAN+rVV10": [-3.73, -2.77, -2.58, -2.4], "optB88-vdW": [-3.79, -2.83, -2.64, -2.45], "RPBE": [-2.5, -1.54, -1.35, -1.16]}, "agreement": "The functionals agree on the sign at 300 °C, where they differ by up to 1.29 eV, or 58% of its mean size."}, "NH3": {"reaction": "NH3(g) → 3/2 H2(g) + 1/2 N2(g)", "electronic energy, and free energy at 200, 300 and 400 °C with each gas at 1 bar, in eV": {"rev-vdW-DF2": [0.84, -0.01, -0.12, -0.24], "r²SCAN+rVV10": [0.99, 0.14, 0.03, -0.09], "optB88-vdW": [0.77, -0.08, -0.19, -0.31], "RPBE": [0.8, -0.05, -0.16, -0.28]}, "agreement": "The functionals disagree on the sign at 300 °C, where they differ by up to 0.22 eV, or 176% of its mean size."}}, "decomposition_in_the_gas": {"method": "Single points in Gaussian bases in our DFT code, on PBE0-D3(BJ) structures, for the single steps that a search with the learned potential OrbMol-v2 found likeliest. Saddles have transition-state theory's rates, and bonds that break without one a ceiling, from rejoining at every collision. The rates are for 10 Pa of the vapour in 100 Pa of N2, and are forward ones alone, so less is lost where the products rejoin. Surfaces, chains and routes of several steps aren't counted, and can be far faster. Against 5 measured rates of silanes' and aluminium alkyls' eliminations at high pressure, the rates were off by a mean factor of 18.1 in ωB97M-V, 19.8 in PBE0-D3(BJ) and 86.0 in r²SCAN-D4. As free-energy barriers, in ωB97M-V, 8 differences between them of over 0.2 eV (0.68 on average) were 29% off, and 100% had the right sign. So ωB97M-V missed our pass mark (tenfold, with differences under 50% off and 85% right in sign). No transition metal's rate was checked, nor the slowing at low pressure. These rates aren't in the simulation.", "Ru(dmbd)(CO)3": {"fastest_at_400_°C": "Ru(dmbd)(CO)3 → Ru(dmbd)(CO)2 + CO", "log10 of a ceiling on the calculated channels' forward rate per second at 200, 300 and 400 °C": {"ωB97M-V": [0.7, 3.8, 5.8], "PBE0-D3(BJ)": [-1.4, 2.1, 4.5], "r²SCAN-D4": [-1.9, 1.7, 4.2], "ωB97M(2)": [-1.0, 2.4, 4.8], "CCSD(T)": [0.2, 3.4, 5.5]}}, "O2": {"fastest_at_400_°C": "O2 → 2 O", "log10 of a ceiling on the calculated channels' forward rate per second at 200, 300 and 400 °C": {"ωB97M-V": [-48.3, -38.7, -32.0], "PBE0-D3(BJ)": [-49.1, -39.4, -32.5], "r²SCAN-D4": [-51.4, -41.2, -34.1], "ωB97M(2)": [-47.9, -38.4, -31.7], "CCSD(T)": [-45.8, -36.6, -30.2]}}, "NH3": {"fastest_at_400_°C": "NH3 → NH2 + H", "log10 of a ceiling on the calculated channels' forward rate per second at 200, 300 and 400 °C": {"ωB97M-V": [-38.2, -29.6, -23.6], "PBE0-D3(BJ)": [-36.8, -28.6, -22.7], "r²SCAN-D4": [-36.3, -28.1, -22.3], "ωB97M(2)": [-38.4, -29.8, -23.8], "CCSD(T)": [-37.9, -29.4, -23.5]}}}}, "simulated_growth": {"about": "Simulated every 25 °C. Growth is the metal's atoms a nm² in the last cycle, and counts from 0.15. It's unlimited, as in chemical vapour deposition, if it's over 30 or if a dose of the precursor by itself still deposits over a quarter as much after 200 to 1,900 s of it, on the shared steps, which lack any traps or routes that this cycle's add. That deposit may then still be changing, by tenfold or more. What one reactant deposits otherwise is named at about that share, and etching is a net loss of the metal. Such rates assume an endless supply of gas. Self-limited growth needn't be saturated, since the cycle may clear the residues that stop a reactant by itself. A window is where growth is self-limited, the metal's share of the deposit is within 9 at.% of the film's, the precursor doesn't go on depositing with its residues, and no foreign solid is named. One is named only if it's favoured at the end of every dose (in unlimited growth, of the precursor's), among the elements and the incomplete set of compounds, nearly all binary, that were calculated. The face also has to hold over one atom a nm² of each of its foreign elements, even if only in whole ligands, so a solid may be favoured within a window too. Of several, the one that gains most for each of its atoms is named, though another may be more stable. Where the cycles swing, and no solid passes that test in all of them, one that passes it in over half of them is named. All four functionals put every checked deposition from a halide, a carbonyl or RuO4 too far uphill, by about half of its enthalpy's mean size, so a lack of growth, or etching, may be false even where they agree.", "doubt": "The precursor's carbon has no sink in the model's main runs, so any that stays shuts the face, and limits the growth by assumption. A lack of deposition by the precursor alone, or a window's upper end, is therefore no sign that it's stable. In the other limit, if its carbon can also become graphite with no barrier, which may be too easy, the precursor alone first goes on depositing at 275 °C in rev-vdW-DF2. Only bare C atoms and chains become graphite, so any other fragments can jam the face, and delay that by over 100 K. RuO2 leaves as fast as its vapour pressure in the model allows at 500 °C in RPBE. That rate is an upper bound, and the pressure can be several powers of ten off, so any etching, onset or end of growth there is unsure. At 200 and 250 °C in rev-vdW-DF2 the cycles don't settle, but swing, and their mean is given. Such swings need the model's uniform layer, and may not be real. Whether rev-vdW-DF2 has a window rests on which adsorbates are assumed to crowd each other.", "rev-vdW-DF2": {"outcomes": {"50 to 150 °C": "no growth of Ru, with solid RuO2 favoured", "175 to 200 °C": "self-limited growth", "225 °C": "no growth of Ru, with solid RuO2 favoured", "250 to 650 °C": "self-limited growth"}, "°C": [100, 150, 200, 250, 300, 350, 400], "Ru in a cycle": [0, 0.11, 2.0, 2.0, 3.4, 3.4, 3.7], "Ru from the precursor alone, with no sink for its carbon": [0.0057, 0, 0, 0, 0, 0, 0.035], "the same if its residues can form solids": [0.0057, 0, 0, 0, 0, 0, 0.06], "Ru from the precursor alone, if its residues can form solids, and its carbon graphite, with no barrier": [0.013, 0, 0, 0.0069, 3.7, 5.2, 38], "where_the_layer_swings_from_cycle_to_cycle_so_that_the_last_ones'_mean_is_given": "200 and 250 °C", "C left in broken ligands by its first dose": [9.9, 16, 17, 18, 17, 17, 17], "at_150_°C_where_the_cycles_give_no_growth": {"left_on_each_nm2": {"O*": 16, "CHCCC*": 3.5, "RuO(dmbd)*": 0.22, "CH2C(C)CC*": 0.18}, "most_limiting_step": "CHCCC* → CHC* + C2*, in the dose and purge of O2. Its barrier on the bare face is 1.25 eV. Made ten times faster both ways, it raises the growth a few cycles later from 0.11 to 0.8, the most of 35 tried that pile up no residue. Over the last 20 of 200 more cycles the mean growth is 0.8 with that haste, and 0.11 without."}}, "r²SCAN+rVV10": {"outcomes": {"50 to 175 °C": "no growth of Ru, with solid RuO2 favoured", "200 °C": "self-limited growth", "225 to 300 °C": "no growth of Ru, with solid RuO2 favoured", "325 to 525 °C": "self-limited growth", "550 to 650 °C": "self-limited growth; the precursor by itself deposits more if its residues can form RuC (which is unstable to its elements at 300 °C, and so stands for an impure film)"}, "°C": [100, 150, 200, 250, 300, 350, 400], "Ru in a cycle": [0, 0, 1.4, 0, 0, 3.4, 3.5], "Ru from the precursor alone, with no sink for its carbon": [0.008, 0, 0, 0, 0, 0, 0.0066], "Ru from the precursor alone, if its residues can form solids, and its carbon graphite, with no barrier": [0.0092, 0, 0, 0, 3.7, 4.0, 9.9], "C left in broken ligands by its first dose": [10, 12, 18, 18, 18, 17, 17], "at_175_°C_where_the_cycles_give_no_growth": {"left_on_each_nm2": {"O*": 16, "CH2C(C)CC*": 2.7, "CHCCC*": 0.92}, "most_limiting_step": "The face is still slowly filling with C and O, of which the doses remove less than they bring."}}, "optB88-vdW": {"outcomes": {"50 to 175 °C": "no growth of Ru, with solid RuO2 favoured", "200 °C": "self-limited growth", "225 °C": "no growth of Ru, with solid RuO2 favoured", "250 to 575 °C": "self-limited growth", "600 to 650 °C": "self-limited growth; the precursor by itself deposits more if its residues can form RuC (which is unstable to its elements at 300 °C, and so stands for an impure film)"}, "°C": [100, 150, 200, 250, 300, 350, 400], "Ru in a cycle": [0, 0, 1.0, 3.4, 3.4, 3.4, 3.7], "Ru from the precursor alone, with no sink for its carbon": [0, 0, 0, 0, 0, 0.011, 0.17], "the same if its residues can form solids": [0, 0, 0, 0, 0, 0.012, 0.24], "Ru from the precursor alone, if its residues can form solids, and its carbon graphite, with no barrier": [0, 0, 0, 0, 3.6, 4.8, 28], "C left in broken ligands by its first dose": [10, 17, 17, 17, 17, 17, 17], "at_175_°C_where_the_cycles_give_no_growth": {"left_on_each_nm2": {"O*": 16, "CHCCC*": 3.8, "RuO(dmbd)*": 0.23}, "most_limiting_step": "The face is still slowly filling with C and O, of which the doses remove less than they bring."}}, "RPBE": {"outcomes": {"50 to 75 °C": "no growth of Ru, with solid C favoured", "100 to 150 °C": "no growth of Ru, with solid RuO2 favoured", "175 to 350 °C": "self-limited growth", "375 °C": "no growth of Ru", "400 to 425 °C": "self-limited growth", "450 °C": "no growth of Ru", "475 to 650 °C": "etching"}, "°C": [100, 150, 200, 250, 300, 350, 400], "Ru in a cycle": [0, 0, 2.1, 2.1, 1.8, 0.16, 0.2], "Ru from the precursor alone, with no sink for its carbon": [0, 0, 0, 0, 0, 0, 0], "Ru from the precursor alone, if its residues can form solids, and its carbon graphite, with no barrier": [0, 0, 0.59, 4.9, 51, 190, 560], "C left in broken ligands by its first dose": [6.9, 11, 12, 11, 8.9, 5.8, 4.1], "at_150_°C_where_the_cycles_give_no_growth": {"left_on_each_nm2": {"O*": 15, "CHCCC*": 2.9, "RuO(dmbd)*": 0.75}, "most_limiting_step": "The face is still slowly filling with C and O, of which the doses remove less than they bring."}}, "rev-vdW-DF2, if every adsorbate crowds every other": {"50 to 200 °C": "no growth of Ru, with solid RuO2 favoured", "225 to 375 °C": "no growth of Ru, with solid C favoured", "400 °C": "self-limited growth, with solid C favoured", "425 °C": "self-limited growth", "450 to 500 °C": "unlimited growth, with solid C favoured; the precursor by itself deposits more if its residues can form RuC (which is unstable to its elements at 300 °C, and so stands for an impure film)", "525 °C": "self-limited growth; the precursor by itself deposits more if its residues can form RuC (which is unstable to its elements at 300 °C, and so stands for an impure film)", "550 °C": "etching; the precursor by itself deposits more if its residues can form RuC (which is unstable to its elements at 300 °C, and so stands for an impure film)", "575 to 650 °C": "self-limited growth; the precursor by itself deposits more if its residues can form RuC (which is unstable to its elements at 300 °C, and so stands for an impure film)"}}, "one_simulated_cycle": {"about": "Cycle 3 of rev-vdW-DF2's simulation at 300 °C, on each nm². Only the largest amounts are given.", "doses": [{"dose": "Ru(dmbd)(CO)3", "gases_given_off_less_taken_up": {"H2(g)": 14, "CO(g)": 9.0, "CO2(g)": 4.6, "Ru(dmbd)(CO)3(g)": -3.4, "H2O(g)": 0.012}, "left_after_its_purge": {"O*": 7.7, "CH2C(C)CC*": 3.2, "CHCCC*": 0.17}}, {"dose": "O2", "gases_given_off_less_taken_up": {"O2(g)": -21, "CO2(g)": 17, "H2(g)": 3.1, "H2O(g)": 0.24}, "left_after_its_purge": {"O*": 16}}, {"dose": "NH3", "gases_given_off_less_taken_up": {"O2(g)": 0.0051}, "left_after_its_purge": {"O*": 16}}]}, "simulated_window_up_to_400_°C": {"rev-vdW-DF2": "175 to 200 and 250 to 400 °C", "r²SCAN+rVV10": "200 and 325 to 400 °C", "optB88-vdW": "200 and 250 to 400 °C", "RPBE": "175 to 350 and 400 °C", "agreement": "All have one, and share 200, 325 to 350 and 400 °C.", "rev-vdW-DF2, if every adsorbate crowds every other": "none", "what the precursor's own deposition leaves of each window if its carbon can also become graphite with no barrier": {"rev-vdW-DF2": "175 to 200 and 250 °C", "r²SCAN+rVV10": "200 °C", "optB88-vdW": "200 and 250 °C", "RPBE": "175 °C"}, "caveat": "Within rev-vdW-DF2's window, a long dose of the precursor by itself favours solid C. It might go on decomposing on that solid, which the model can't show, so a real window may end far lower.", "solids_within_a_cycle": "At 300 °C rev-vdW-DF2 favours solid C after Ru(dmbd)(CO)3, by 1.00 eV an atom; and RuO2 after O2, by 0.68 eV an atom; and RuO2 after NH3, by 0.41 eV an atom. The model keeps such atoms on top, for another dose to remove, so a real film may be less pure, or that solid."}}